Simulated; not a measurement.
{"formula": "Sr4PtAg", "space_group": "P4/mmm", "property": "plasma frequency and Fermi velocity", "method": {"name": "r²SCAN", "program": "The DFT code and BoltzTraP2 26.3.1", "known_error": "In our tests on 28 metals, its plasma frequencies missed the measured ones by 13% in the median and were mostly too high, most of all in the magnets Fe and FeSn, at 1.7 and 2.6 times the measured."}, "notes": ["BoltzTraP2 interpolated the bands from 100 irreducible k-points. The sums over the Fermi surface are at 300 K, without spin–orbit coupling. The plasma frequency is Drude's, unscreened. All electrons are taken to have one mean free path λ, which isn't calculated. Correlations that make electrons heavier are left out."], "values": {"plasma_frequency_eV": 3.14, "rms_fermi_velocity_1e5_m_per_s": 4.82, "resistivity_times_mean_free_path_1e-16_ohm_m2": 25.9, "lowest_plasma_frequency_eV": 3.09, "highest_plasma_frequency_eV": 3.26, "resistivity_times_mean_free_path_along_best_axis_1e-16_ohm_m2": 24.4, "resistivity_times_mean_free_path_along_worst_axis_1e-16_ohm_m2": 26.7}, "structure": {"cell": {"a": 5.342, "c": 7.621}, "sites": [["Sr", "4i", 0, 0.5, 0.2376], ["Pt", "1a", 0, 0, 0], ["Ag", "1d", 0.5, 0.5, 0.5]], "relaxed_in": "r²SCAN", "starting_structure": "a calculated one from the Alexandria database"}, "ground_state": {"method": "r²SCAN", "program": "dft", "energy_above_hull_meV_per_atom": 76, "magnetic_order": "none"}, "notes_on_the_results": {"notes": ["The plasma frequency is 3.09 eV in the ab plane and 3.26 along c, with a root mean square of 3.14. On their own k-mesh, these sums have 0.59 states per eV and atom at the Fermi level.", "The resistivity times λ is 26.7 × 10⁻¹⁶ Ω m² in the ab plane and 24.4 along c, with a harmonic mean of 25.9."]}, "run_times": {"this_property": ["r²SCAN single point with band energies, 2 runs (6 atoms, 216 k-points): 16 s (bands at 48 k-points) and 31 s (bands at 100 k-points) on 4 vCPUs (Intel Xeon).", "r²SCAN single point with band energies (6 atoms, 216 k-points, bands at 320 k-points): 13 s on 16 vCPUs (Intel Xeon).", "BoltzTraP2, band interpolation and Boltzmann transport, 2 runs (6 atoms, 5 bands): 3 s (48 irreducible k-points) and 4 s (100 irreducible k-points) on 4 vCPUs (AMD EPYC).", "Together these used 7.1 vCPU-minutes."]}}